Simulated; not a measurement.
{"formula": "Ba3PdAs2", "space_group": "Pnma", "property": "spin–orbit splittings at the band edges", "method": {"name": "r²SCAN with spin–orbit coupling", "program": "dft", "known_error": "In our tests on 11 semiconductors with no atom heavier than tellurium, r²SCAN's split-off energies were typically 5% under the measured ones (in Carrier and Wei, arXiv:cond-mat/0403409), while its gaps are usually too narrow, and its spin splittings have had only one test against measurement (Sakano et al., arXiv:1205.3005)."}, "notes": ["The bands, and so the gap, were made self-consistent with spin–orbit coupling, with no atom moved.", "The crystal has an inversion, which with time reversal keeps every level twofold, so no band's spins are split.", "Coordinates of k are in the reciprocal axes of the conventional cell."], "caution": "The crystal's structure or ground state is in some doubt; see the notes after the results.", "values": {"r²SCAN_gap_without_the_coupling_eV": 0.45, "r²SCAN_gap_with_the_coupling_eV": 0.45, "valence_top_at": "near k = (0, 0, 0.33)", "conduction_bottom_at": "Γ", "valence_spin_splitting_meV": 0, "valence_spin_splitting_coefficient_α_eV_Å": 0, "conduction_spin_splitting_meV": 0, "conduction_spin_splitting_coefficient_α_eV_Å": 0}, "structure": {"cell": {"a": 12.874, "b": 4.675, "c": 12.469}, "sites": [["Ba", "4c", 0.0547, 0.25, 0.1225], ["Ba", "4c", 0.218, 0.25, 0.8], ["Ba", "4c", 0.3814, 0.25, 0.0525], ["Pd", "4c", 0.1233, 0.25, 0.3646], ["As", "4c", 0.3003, 0.25, 0.4855], ["As", "4c", 0.4747, 0.25, 0.8112]], "relaxed_in": "r²SCAN+rVV10", "starting_structure": "a calculated one from the Alexandria database"}, "ground_state": {"method": "r²SCAN+rVV10", "program": "dft", "energy_above_hull_meV_per_atom": 2, "magnetic_order": "none"}, "notes_on_the_results": {"notes": ["Without the coupling, neither edge is a threefold level that lies clear of the other bands, so no split-off energy is given.", "The remaining notes are on the crystal's structure and ground state.", "In r²SCAN+rVV10, a gap as narrow as this crystal's is often half the real one, or less."]}, "run_times": {"this_property": ["r²SCAN single point (24 atoms, 12 k-points): 33 s on 4 vCPUs (Intel Xeon).", "r²SCAN single point (24 atoms, 72 k-points): 18 s on 16 vCPUs (Intel Xeon).", "r²SCAN single point with band energies, 3 runs (24 atoms, 32 k-points): from 16 s (bands at 21 k-points) to 71 s (bands at 67 k-points) on 16 vCPUs, summing to 2.0 min.", "r²SCAN+SOC single point with band energies (24 atoms, 24 k-points, with a search for the band edges over many further k-points): 35 s on 16 vCPUs (AMD EPYC).", "Together these used 49 vCPU-minutes."]}}